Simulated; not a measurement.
{"formula": "C12H12N4O8P2Zn2", "space_group": "P2_1/c", "property": "relaxed structure and formation energy", "method": {"name": "r²SCAN+rVV10", "program": "dft", "known_error": "On molecular and organic crystals with hydrogen in our tests, none with a Hubbard U, it put 14 formation energies 0.1 eV per atom below their measured enthalpies, and made volumes 5% too small, on average. Its competing phases and elements may have used any of our builds. Put on one zero, their energies agreed within 0.13 meV per atom in nine of ten, but about one magnetic run in fifty ended in another state."}, "notes": ["The hull is built from a list of measured and predicted phases of these elements, in the same method. Most of those were relaxed by a learned potential and then loosely by DFT, which in a few left the potential's cell as it was.", "The formation energy leaves out zero-point energy, which matters with so much hydrogen.", "An organic compound can lie far above the hull and still keep, since its bonds change only over high barriers.", "The groups are judged by their atoms' distances, and leave out bonds to metals.", "A label such as C1 counts that element's sites, in the structure's order.", "Our list of phases has no other structure of this formula, so none was compared.", "The gap in r²SCAN+rVV10 is typically 20 to 30% too narrow, by our tests."], "structure": {"cell": {"a": 5.233, "b": 19.994, "c": 8.338, "beta": 117.82}, "sites": [["Zn", "4e", 0.1506, 0.1899, 0.3774], ["C", "4e", 0.0019, 0.0692, 0.9744], ["C", "4e", 0.055, 0.107, 0.6474], ["C", "4e", 0.0807, 0.5438, 0.4021], ["C", "4e", 0.0809, 0.025, 0.8763], ["C", "4e", 0.3338, 0.0189, 0.6873], ["C", "4e", 0.3363, 0.0592, 0.5566], ["P", "4e", 0.482, 0.7206, 0.2966], ["O", "4e", 0.2287, 0.6991, 0.331], ["O", "4e", 0.2473, 0.2305, 0.0239], ["O", "4e", 0.401, 0.7087, 0.6975], ["O", "4e", 0.4688, 0.1704, 0.3246], ["N", "4e", 0.156, 0.05, 0.7451], ["N", "4e", 0.1601, 0.1133, 0.5319], ["H", "4e", 0.0095, 0.1228, 0.9578], ["H", "4e", 0.0921, 0.6411, 0.8373], ["H", "4e", 0.1416, 0.5782, 0.3256], ["H", "4e", 0.3237, 0.7095, 0.5645], ["H", "4e", 0.4446, 0.5271, 0.2471], ["H", "4e", 0.4552, 0.055, 0.4811]], "relaxed_in": "r²SCAN+rVV10", "before_relaxation": {"source": "a measured one from the Crystallography Open Database", "space_group": "P2_1/c", "cell": {"a": 5.296, "b": 20.243, "c": 8.457, "beta": 118.03}, "sites": [["Zn", "4e", 0.1595, 0.1906, 0.3922], ["C", "4e", 0.0112, 0.0683, 0.9773], ["C", "4e", 0.0646, 0.1056, 0.6535], ["C", "4e", 0.0713, 0.5435, 0.4009], ["C", "4e", 0.0795, 0.0238, 0.8774], ["C", "4e", 0.3316, 0.0182, 0.6902], ["C", "4e", 0.3394, 0.0586, 0.5653], ["P", "4e", 0.4732, 0.721, 0.2802], ["O", "4e", 0.2215, 0.6986, 0.3105], ["O", "4e", 0.259, 0.2316, 0.041], ["O", "4e", 0.3938, 0.709, 0.6818], ["O", "4e", 0.4711, 0.172, 0.3366], ["N", "4e", 0.1565, 0.0492, 0.7475], ["N", "4e", 0.1676, 0.1128, 0.5408], ["H", "4e", 0.0209, 0.1146, 0.9624], ["H", "4e", 0.0594, 0.6363, 0.8329], ["H", "4e", 0.1225, 0.573, 0.3334], ["H", "4e", 0.3417, 0.7117, 0.586], ["H", "4e", 0.4269, 0.5229, 0.2304], ["H", "4e", 0.4471, 0.0508, 0.5036]]}}, "values": {"formation_energy_eV_per_atom": -0.689, "energy_above_hull_meV_per_atom": 175, "cohesive_energy_eV_per_atom": 5.01, "band_gap_eV": 3.85, "gap_is_direct": true, "least_direct_gap_eV": 3.85, "density_g_per_cm3": 2.29, "volume_Å3_per_atom": 9.64, "magnetic_order": "none", "covalent_groups_of_non_metals_per_formula_unit": {"C12H10N4": 1, "HPO4": 2}, "dimensions_of_bonding": 3, "is_polar": false, "nearest_neighbours_Å": {"O–H": 0.99, "C–H": 1.08, "C–N": 1.32, "C–C": 1.36, "P–O": 1.52, "Zn–O": 1.92}, "neighbours": {"Zn": "3 O (1 at 1.92, 1 at 1.94 and 1 at 1.95 Å) and 1 N at 1.99 Å [ZnO₃N tetrahedron, angles 103 to 116°]", "C1 and C3": "1 H at 1.08 Å and 2 C at 1.39 Å (C–C–C 119 to 120°)", "C2": "1 H at 1.08 Å and 2 N at 1.32 and 1.36 Å (N–C–N 110°)", "C4": "2 C at 1.39 Å and 1 N at 1.42 Å", "C5 and C6": "1 H at 1.08 Å, 1 C at 1.36 Å and 1 N at 1.37 to 1.38 Å (C–C–N 106 to 109°)", "P": "4 O at 1.52 to 1.59 Å", "O1, O2 and O4": "1 P at 1.52 to 1.54 Å and 1 Zn at 1.92 to 1.95 Å (P–O–Zn 116 to 126°)", "O3": "1 H at 0.99 Å and 1 P at 1.59 Å", "N1": "3 C (1 at 1.36, 1 at 1.38 and 1 at 1.42 Å)", "N2": "2 C at 1.32 and 1.37 Å (107° apart) and 1 Zn at 1.99 Å", "H1, H2, H3, H5 and H6": "1 C at 1.08 Å", "H4": "1 O at 0.99 Å, facing 1 O at 1.78 Å (O–H···O 170°)"}, "lowest_mixture_of_other_formulas": [{"formula": "NH4Zn(NH3)PO4", "space_group": "P2_1/c", "share_of_atoms": 0.5, "formation_energy_eV_per_atom": -1.19}, {"formula": "C", "share_of_atoms": 0.3}, {"formula": "NH4ZnPO4", "space_group": "P6_3", "share_of_atoms": 0.183, "formation_energy_eV_per_atom": -1.46}, {"formula": "N2", "space_group": "P4_2/mnm", "share_of_atoms": 0.017, "formation_energy_eV_per_atom": -0.047, "structure_is_from": "the Materials Project"}], "energy_above_that_mixture_meV_per_atom": 175}, "measured": ["Measured at 100 K: a = 5.296 Å, b = 20.243 Å, c = 8.457 Å and β = 118.03° (Fan and Hanson, Inorganic Chemistry, 2005; COD 4309640). The relaxed volume is 3.6% smaller. In the measured cell, the relaxed fractional coordinates put every atom but H within 0.16 Å of its measured place, and every H within 0.23 Å. A measured place of H is often rough, above all where it was found with X-rays, which hardly see H and put it too near the atom that it is bonded to.", "Measured: volume 10.00 Å³/atom (100 K, diffraction)."], "notes_on_the_results": {"notes": ["DFT reaches this structure both by itself and after a learned potential has taken the relaxation's first steps. No distortion of lower symmetry was looked for, except any that an order of spins or orbitals brings, so the crystal may be unstable against one.", "Through its 3 O and 1 N, Zn shares corners with 3 P. Through its 4 O, P shares corners with 3 Zn. That count leaves out C.", "The formation energy is relative to hcp Zn, graphite, black P (measured enthalpies usually start from red P or else from white P, which lies higher), O₂ molecules, N₂ molecules and H₂ molecules.", "The relaxed crystal is itself among the listed phases, and the Materials Project or the COD lists a sample in its space group.", "No moments survive from a start with parallel spins.", "The band gap is direct, at Γ."]}, "run_times": {"relaxation_and_ground_state": ["The learned potential PET-MAD, first guess at the structure, which DFT may not use (80 atoms): 59 s on 4 vCPUs (AMD EPYC).", "r²SCAN+rVV10 single point, 3 runs (80 atoms): from 18 s (12 k-points, spin-polarised) to 32 s (48 k-points) on 16 vCPUs (AMD EPYC), summing to 70 s.", "r²SCAN+rVV10 relaxation, 2 runs (80 atoms, 9 steps): 32 s (10 k-points) and 33 s (12 k-points) on 16 vCPUs (AMD EPYC).", "r²SCAN+rVV10 single point with band energies, 2 runs (80 atoms, 12 k-points): 22 s (bands at 32 k-points) and 30 s (bands at 44 k-points) on 16 vCPUs (AMD EPYC).", "Together these used 54 vCPU-minutes."]}}